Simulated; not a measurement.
{"series": "Water molecules in amorphous In–Zn oxide (In:Zn = 5:1)", "what_changes": "the site", "about": "These values are gathered from the members' own records, and the series may have further members that aren't given here. A pair of members is compared in the methods that have both. The methods disagree on it if two put it in opposite orders, each by more than any stated margin, and it's otherwise too close to tell if one is within that margin. Signs are counted likewise. A percentage is null where the mean size is within the margin. Agreement between methods doesn't show that they're right.", "quantities": [{"quantity": "the formation energy at charge 0, as two hydroxyls, in eV", "methods_and_checks": ["Plane-wave PAW DFT in our DFT code, in periodic amorphous cells of about 72 metal atoms that a learned potential quenched and r²SCAN relaxed. r²SCAN found the structures, and the hybrids are single points there. DD-PBE0 has 1/ε∞ of exact exchange, and HISS is a double range-separated hybrid. Each site is an O that was chosen beside its cell's widest void. \"HSE06, relaxed\" is no single point, but has each structure converged again in HSE06. At each charge DFT relaxed starting structures about the site. Where a first round of those gave a form of the wanted sort, with an even number of electrons, a learned potential proposed more. The lowest form of that sort was taken, which needn't be the lowest in the cell. Where hops were searched, it then settled, step by step, into any lower minimum that it reaches with its charge kept, either over less than 0.2 eV or, if that minimum is no hop away, by a way no higher than its lowest hop. The film wasn't annealed about it. Only the neutral molecule was searched, whole or split into two hydroxyls. For those, each H in turn was also tried on every O within 6 Å of the chosen one, so they needn't be neighbours. The first starts lay within about 3.5 Å of the chosen O, and were followed wherever they relaxed to. No dispersion correction was added, which would lower a molecule's energy in the film. Its turning and rattling are treated as harmonic vibrations, which is crude in a wide void. A formation energy counts from the free molecule at rest. A site that has no such form, as one that traps nothing, has no value. At 30 sites of ten such defects in three compositions, r²SCAN's search was repeated with up to twice the starts and other random shakes. Of their 55 forms, 51 kept their energy within 0.05 eV. The other four differed by 0.3 to 0.5 eV (20 to 35% of r²SCAN's mean gap), two each way, so a search can miss a lower form. In cells four times as large, relaxed again in r²SCAN at the lower cutoff and with no new search, 55 formation energies moved by 0.13 eV, and 39 levels by 0.12 (root mean squares; both about 9% of that gap). Those of charged added O, of two holes and of two trapped electrons moved by up to 0.5. At the same structures, 16 r²SCAN levels differed in VASP by 0.04 eV, and 47 formation energies by 0.08 (root mean squares; 3 and 6% of that gap). No energy or level of this defect in an amorphous film was compared with a measurement, so those and their trends with composition are unchecked. In crystals, the enthalpies of making Zn(OH)₂, GaOOH and In(OH)₃ from their metals' oxides and water vapour were compared with measured ones, at 298 K and with r²SCAN's harmonic modes. HSE06's were 20% off (0.14 eV for each H₂O; a root mean square), within our bar of 0.2 eV, DD-PBE0's 19%, HISS's 18% and r²SCAN's 6%. HSE06's changes between metals were off by 97% of the measured changes (0.2 eV), which misses our bar of 50%, mostly as it binds GaOOH's water too weakly. The other hybrids' were about as far off, and r²SCAN's by 25%."], "members": [{"member": "cell 1, site 146", "r²SCAN": -1.77, "HSE06": -1.54, "DD-PBE0": -1.54, "HISS": -1.74, "HSE06, relaxed": -1.52}, {"member": "cell 2, site 143", "r²SCAN": -1.12, "HSE06": -0.95, "DD-PBE0": -0.95, "HISS": -1.26, "HSE06, relaxed": -0.95}, {"member": "cell 3, site 105", "note": "Its defect led to a lower form of the cell.", "r²SCAN": -1.66, "HSE06": -1.36, "DD-PBE0": -1.37, "HISS": -1.59, "HSE06, relaxed": -1.37}, {"member": "cell 4, site 98", "r²SCAN": -1.52, "HSE06": -1.29, "DD-PBE0": -1.3, "HISS": -1.57, "HSE06, relaxed": -1.3}, {"member": "cell 5, site 156", "r²SCAN": -1.72, "HSE06": -1.37, "DD-PBE0": -1.38, "HISS": -1.54, "HSE06, relaxed": -1.34}, {"member": "cell 6, site 87", "r²SCAN": -1.04, "HSE06": -0.77, "DD-PBE0": -0.78, "HISS": -1.13, "HSE06, relaxed": -0.76}, {"member": "cell 7, site 72", "r²SCAN": -1.19, "HSE06": -0.91, "DD-PBE0": -0.91, "HISS": -1.09, "HSE06, relaxed": -0.93}], "agreement": {"margin": 0.05, "all methods": {"on_each_member's_sign": {"agree": 7, "disagree": 0}, "on_each_pair's_order": {"agree": 15, "disagree": 1, "too_close_to_tell": 5}}, "HSE06 against r²SCAN": {"on_each_member's_sign": {"agree": 7, "disagree": 0}, "on_each_pair's_order": {"agree": 18, "disagree": 0, "too_close_to_tell": 3}, "mean_difference": 0.261, "mean_absolute_difference_as_percent_of_the_mean_size": 18.3, "mean_absolute_difference_in_changes_between_members_as_percent_of_their_mean_size": 18.9}, "DD-PBE0 against r²SCAN": {"on_each_member's_sign": {"agree": 7, "disagree": 0}, "on_each_pair's_order": {"agree": 18, "disagree": 0, "too_close_to_tell": 3}, "mean_difference": 0.256, "mean_absolute_difference_as_percent_of_the_mean_size": 17.9, "mean_absolute_difference_in_changes_between_members_as_percent_of_their_mean_size": 18.1}, "HISS against r²SCAN": {"on_each_member's_sign": {"agree": 7, "disagree": 0}, "on_each_pair's_order": {"agree": 15, "disagree": 1, "too_close_to_tell": 5}, "mean_difference": 0.0143, "mean_absolute_difference_as_percent_of_the_mean_size": 6.6, "mean_absolute_difference_in_changes_between_members_as_percent_of_their_mean_size": 37.8}, "HSE06, relaxed against r²SCAN": {"on_each_member's_sign": {"agree": 7, "disagree": 0}, "on_each_pair's_order": {"agree": 17, "disagree": 0, "too_close_to_tell": 4}, "mean_difference": 0.264, "mean_absolute_difference_as_percent_of_the_mean_size": 18.5, "mean_absolute_difference_in_changes_between_members_as_percent_of_their_mean_size": 20.7}}}, {"quantity": "the formation energy at charge 0, as a whole molecule, in eV", "methods_and_checks": ["Plane-wave PAW DFT in our DFT code, in periodic amorphous cells of about 72 metal atoms that a learned potential quenched and r²SCAN relaxed. r²SCAN found the structures, and the hybrids are single points there. DD-PBE0 has 1/ε∞ of exact exchange, and HISS is a double range-separated hybrid. Each site is an O that was chosen beside its cell's widest void. \"HSE06, relaxed\" is no single point, but has each structure converged again in HSE06. At each charge DFT relaxed starting structures about the site. Where a first round of those gave a form of the wanted sort, with an even number of electrons, a learned potential proposed more. The lowest form of that sort was taken, which needn't be the lowest in the cell. Where hops were searched, it then settled, step by step, into any lower minimum that it reaches with its charge kept, either over less than 0.2 eV or, if that minimum is no hop away, by a way no higher than its lowest hop. The film wasn't annealed about it. Only the neutral molecule was searched, whole or split into two hydroxyls. For those, each H in turn was also tried on every O within 6 Å of the chosen one, so they needn't be neighbours. The first starts lay within about 3.5 Å of the chosen O, and were followed wherever they relaxed to. No dispersion correction was added, which would lower a molecule's energy in the film. Its turning and rattling are treated as harmonic vibrations, which is crude in a wide void. A formation energy counts from the free molecule at rest. A site that has no such form, as one that traps nothing, has no value. At 30 sites of ten such defects in three compositions, r²SCAN's search was repeated with up to twice the starts and other random shakes. Of their 55 forms, 51 kept their energy within 0.05 eV. The other four differed by 0.3 to 0.5 eV (20 to 35% of r²SCAN's mean gap), two each way, so a search can miss a lower form. In cells four times as large, relaxed again in r²SCAN at the lower cutoff and with no new search, 55 formation energies moved by 0.13 eV, and 39 levels by 0.12 (root mean squares; both about 9% of that gap). Those of charged added O, of two holes and of two trapped electrons moved by up to 0.5. At the same structures, 16 r²SCAN levels differed in VASP by 0.04 eV, and 47 formation energies by 0.08 (root mean squares; 3 and 6% of that gap). No energy or level of this defect in an amorphous film was compared with a measurement, so those and their trends with composition are unchecked. In crystals, the enthalpies of making Zn(OH)₂, GaOOH and In(OH)₃ from their metals' oxides and water vapour were compared with measured ones, at 298 K and with r²SCAN's harmonic modes. HSE06's were 20% off (0.14 eV for each H₂O; a root mean square), within our bar of 0.2 eV, DD-PBE0's 19%, HISS's 18% and r²SCAN's 6%. HSE06's changes between metals were off by 97% of the measured changes (0.2 eV), which misses our bar of 50%, mostly as it binds GaOOH's water too weakly. The other hybrids' were about as far off, and r²SCAN's by 25%."], "members": [{"member": "cell 1, site 146", "r²SCAN": -1.31, "HSE06": -1.03, "DD-PBE0": -1.03, "HISS": -1.14, "HSE06, relaxed": -1.02}, {"member": "cell 2, site 143", "r²SCAN": -0.95, "HSE06": -0.64, "DD-PBE0": -0.65, "HISS": -0.73, "HSE06, relaxed": -0.63}, {"member": "cell 3, site 105", "note": "Its defect led to a lower form of the cell.", "r²SCAN": -0.99, "HSE06": -0.61, "DD-PBE0": -0.62, "HISS": -0.61, "HSE06, relaxed": -0.67}, {"member": "cell 4, site 98", "r²SCAN": -1.0, "HSE06": -0.74, "DD-PBE0": -0.75, "HISS": -0.87, "HSE06, relaxed": -0.74}, {"member": "cell 5, site 156", "r²SCAN": -0.45, "HSE06": -0.15, "DD-PBE0": -0.17, "HISS": -0.33, "HSE06, relaxed": -0.15}, {"member": "cell 6, site 87", "r²SCAN": -0.72, "HSE06": -0.42, "DD-PBE0": -0.43, "HISS": -0.57, "HSE06, relaxed": -0.42}, {"member": "cell 7, site 72", "r²SCAN": -0.06, "HSE06": 0.29, "DD-PBE0": 0.28, "HISS": 0.21, "HSE06, relaxed": 0.3}], "agreement": {"margin": 0.05, "all methods": {"on_each_member's_sign": {"agree": 6, "disagree": 1}, "on_each_pair's_order": {"agree": 17, "disagree": 0, "too_close_to_tell": 4}}, "HSE06 against r²SCAN": {"on_each_member's_sign": {"agree": 6, "disagree": 1}, "on_each_pair's_order": {"agree": 18, "disagree": 0, "too_close_to_tell": 3}, "mean_difference": 0.311, "mean_absolute_difference_as_percent_of_the_mean_size": 39.8, "mean_absolute_difference_in_changes_between_members_as_percent_of_their_mean_size": 10.0}, "DD-PBE0 against r²SCAN": {"on_each_member's_sign": {"agree": 6, "disagree": 1}, "on_each_pair's_order": {"agree": 18, "disagree": 0, "too_close_to_tell": 3}, "mean_difference": 0.301, "mean_absolute_difference_as_percent_of_the_mean_size": 38.5, "mean_absolute_difference_in_changes_between_members_as_percent_of_their_mean_size": 9.8}, "HISS against r²SCAN": {"on_each_member's_sign": {"agree": 6, "disagree": 1}, "on_each_pair's_order": {"agree": 17, "disagree": 0, "too_close_to_tell": 4}, "mean_difference": 0.206, "mean_absolute_difference_as_percent_of_the_mean_size": 26.3, "mean_absolute_difference_in_changes_between_members_as_percent_of_their_mean_size": 22.1}, "HSE06, relaxed against r²SCAN": {"on_each_member's_sign": {"agree": 6, "disagree": 1}, "on_each_pair's_order": {"agree": 18, "disagree": 0, "too_close_to_tell": 3}, "mean_difference": 0.307, "mean_absolute_difference_as_percent_of_the_mean_size": 39.2, "mean_absolute_difference_in_changes_between_members_as_percent_of_their_mean_size": 7.4}}}, {"quantity": "the energy of the lowest two hydroxyls over the lowest whole molecule's, in eV", "methods_and_checks": ["Plane-wave PAW DFT in our DFT code, in periodic amorphous cells of about 72 metal atoms that a learned potential quenched and r²SCAN relaxed. r²SCAN found the structures, and the hybrids are single points there. DD-PBE0 has 1/ε∞ of exact exchange, and HISS is a double range-separated hybrid. Each site is an O that was chosen beside its cell's widest void. \"HSE06, relaxed\" is no single point, but has each structure converged again in HSE06. At each charge DFT relaxed starting structures about the site. Where a first round of those gave a form of the wanted sort, with an even number of electrons, a learned potential proposed more. The lowest form of that sort was taken, which needn't be the lowest in the cell. Where hops were searched, it then settled, step by step, into any lower minimum that it reaches with its charge kept, either over less than 0.2 eV or, if that minimum is no hop away, by a way no higher than its lowest hop. The film wasn't annealed about it. Only the neutral molecule was searched, whole or split into two hydroxyls. For those, each H in turn was also tried on every O within 6 Å of the chosen one, so they needn't be neighbours. The first starts lay within about 3.5 Å of the chosen O, and were followed wherever they relaxed to. No dispersion correction was added, which would lower a molecule's energy in the film. Its turning and rattling are treated as harmonic vibrations, which is crude in a wide void. A formation energy counts from the free molecule at rest. A site that has no such form, as one that traps nothing, has no value. At 30 sites of ten such defects in three compositions, r²SCAN's search was repeated with up to twice the starts and other random shakes. Of their 55 forms, 51 kept their energy within 0.05 eV. The other four differed by 0.3 to 0.5 eV (20 to 35% of r²SCAN's mean gap), two each way, so a search can miss a lower form. In cells four times as large, relaxed again in r²SCAN at the lower cutoff and with no new search, 55 formation energies moved by 0.13 eV, and 39 levels by 0.12 (root mean squares; both about 9% of that gap). Those of charged added O, of two holes and of two trapped electrons moved by up to 0.5. At the same structures, 16 r²SCAN levels differed in VASP by 0.04 eV, and 47 formation energies by 0.08 (root mean squares; 3 and 6% of that gap). No energy or level of this defect in an amorphous film was compared with a measurement, so those and their trends with composition are unchecked. In crystals, the enthalpies of making Zn(OH)₂, GaOOH and In(OH)₃ from their metals' oxides and water vapour were compared with measured ones, at 298 K and with r²SCAN's harmonic modes. HSE06's were 20% off (0.14 eV for each H₂O; a root mean square), within our bar of 0.2 eV, DD-PBE0's 19%, HISS's 18% and r²SCAN's 6%. HSE06's changes between metals were off by 97% of the measured changes (0.2 eV), which misses our bar of 50%, mostly as it binds GaOOH's water too weakly. The other hybrids' were about as far off, and r²SCAN's by 25%."], "members": [{"member": "cell 1, site 146", "r²SCAN": -0.46, "HSE06": -0.51, "DD-PBE0": -0.51, "HISS": -0.6, "HSE06, relaxed": -0.5}, {"member": "cell 2, site 143", "r²SCAN": -0.18, "HSE06": -0.31, "DD-PBE0": -0.3, "HISS": -0.53, "HSE06, relaxed": -0.32}, {"member": "cell 3, site 105", "note": "Its defect led to a lower form of the cell.", "r²SCAN": -0.68, "HSE06": -0.75, "DD-PBE0": -0.75, "HISS": -0.98, "HSE06, relaxed": -0.7}, {"member": "cell 4, site 98", "r²SCAN": -0.53, "HSE06": -0.55, "DD-PBE0": -0.55, "HISS": -0.7, "HSE06, relaxed": -0.56}, {"member": "cell 5, site 156", "r²SCAN": -1.27, "HSE06": -1.21, "DD-PBE0": -1.22, "HISS": -1.21, "HSE06, relaxed": -1.19}, {"member": "cell 6, site 87", "r²SCAN": -0.32, "HSE06": -0.34, "DD-PBE0": -0.35, "HISS": -0.56, "HSE06, relaxed": -0.34}, {"member": "cell 7, site 72", "r²SCAN": -1.13, "HSE06": -1.2, "DD-PBE0": -1.19, "HISS": -1.3, "HSE06, relaxed": -1.23}], "agreement": {"margin": 0.05, "all methods": {"on_each_member's_sign": {"agree": 7, "disagree": 0}, "on_each_pair's_order": {"agree": 17, "disagree": 1, "too_close_to_tell": 3}}, "HSE06 against r²SCAN": {"on_each_member's_sign": {"agree": 7, "disagree": 0}, "on_each_pair's_order": {"agree": 18, "disagree": 0, "too_close_to_tell": 3}, "mean_difference": -0.0429, "mean_absolute_difference_as_percent_of_the_mean_size": 9.2, "mean_absolute_difference_in_changes_between_members_as_percent_of_their_mean_size": 14.1}, "DD-PBE0 against r²SCAN": {"on_each_member's_sign": {"agree": 7, "disagree": 0}, "on_each_pair's_order": {"agree": 18, "disagree": 0, "too_close_to_tell": 3}, "mean_difference": -0.0429, "mean_absolute_difference_as_percent_of_the_mean_size": 8.8, "mean_absolute_difference_in_changes_between_members_as_percent_of_their_mean_size": 12.5}, "HISS against r²SCAN": {"on_each_member's_sign": {"agree": 7, "disagree": 0}, "on_each_pair's_order": {"agree": 18, "disagree": 1, "too_close_to_tell": 2}, "mean_difference": -0.187, "mean_absolute_difference_as_percent_of_the_mean_size": 31.3, "mean_absolute_difference_in_changes_between_members_as_percent_of_their_mean_size": 31.7}, "HSE06, relaxed against r²SCAN": {"on_each_member's_sign": {"agree": 7, "disagree": 0}, "on_each_pair's_order": {"agree": 19, "disagree": 0, "too_close_to_tell": 2}, "mean_difference": -0.0386, "mean_absolute_difference_as_percent_of_the_mean_size": 9.4, "mean_absolute_difference_in_changes_between_members_as_percent_of_their_mean_size": 16.4}}}]}